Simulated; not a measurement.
{"formula": "InF3", "space_group": "R-3c", "property": "lattice thermal conductivity", "of": {"temperature_K": 600}, "method": {"name": "the phonons' Boltzmann equation with three-phonon, four-phonon and isotope scattering, and wave-like tunnelling between branches, on forces from r²SCAN", "program": "The DFT code, phono3py 4.13 and FourPhonon 1.3, with our own scripts for the force constants", "known_error": "In our tests near 300 K, some in PBEsol, crystals that were too anharmonic for this method or had imaginary modes came out at 0.3 to 4 times the measured value."}, "notes": ["Wavevectors q are in the reciprocal axes of the conventional cell.", "The remaining notes are on the crystal's structure and ground state.", "The gap of a halide in r²SCAN is typically 25 to 35% too narrow, by our tests."], "caution": "Some of these results are doubtful; see the notes after them.", "structure": {"cell": {"a": 5.294, "c": 14.604}, "sites": [["In", "6b", 0, 0, 0], ["F", "18e", 0.3667, 0, 0.25]], "relaxed_in": "r²SCAN", "starting_structure": "a measured one from the Crystallography Open Database"}, "values": {"conductivity_W_per_m_K": null}, "ground_state": {"method": "r²SCAN", "program": "dft", "energy_above_hull_meV_per_atom": 0, "magnetic_order": "none"}, "notes_on_the_results": {"notes": ["The conductivity isn't settled, since in displacements as large as thermal motion's at 600 K the cubic forces are 30.1% of the harmonic ones, and we trust force constants of the lattice at rest only up to 30%. The fitted force constants give no imaginary phonon.", "Its phonons' widths are on average 9.0% of their frequencies, where we trust this perturbation theory only up to 8%. The solution itself came to 2.41 W/(m K), as a mean over directions. That and the figures below may be far off, and count as no values. In our tests, crystals that were too anharmonic mostly came out at 0.4 to 0.9 times their measured conductivities, but CuI at 4 times. The force constants were fitted to the forces in 108 randomly displaced supercells, with Born charges found by perturbation theory with r²SCAN.", "By direction, the solution came to 2.08 W/(m K) in the plane of a and b, and 3.08 along c.", "The heat capacity is 2.68 MJ/(m³ K). In displacements as large as classical thermal motion's, the cubic forces are 30% of the harmonic ones. The strongest bonds set that figure, which says little of a loosely held atom. Over all the modes, most of which carry little heat, the phonons' widths are on average 9.0% of their frequencies. Four-phonon collisions make 27% of the scattering of those that carry the heat.", "Half of the heat is carried by phonons below 53 cm⁻¹, and nine tenths below 255, in a spectrum that reaches 602 and whose widest gap runs from 352 to 414. Half is carried by free paths of over 5.9 nm, in modes that hold 2.9% of the heat capacity. Half is carried by phonons that are faster than 2.7 km/s, and half by those that live longer than 2.2 ps. These medians follow whichever modes still carry the heat, so more scattering can raise them.", "By frequency, in steps of 50 cm⁻¹ from zero, the shares of the heat are 45, 38, 5, 2, 1, 2, 1, 0, 1 and 4%, with 2% above 500. By branch, counted from the lowest at each wavevector, the first 6 carry 32, 30, 19, 2, 1 and 1%, and the other 18 together 15%.", "These are the 8 modes with the largest shares of the heat on this mesh of 1,089 wavevectors, each with its number of equivalent wavevectors, its frequency, speed and lifetime, and their joint share: branch 2 at q = (1/11, 0, 0), ×6, 15 cm⁻¹, 2.9 km/s, 24 ps, 3.2%; branch 1 at q = (1/11, 0, 0), ×6, 13 cm⁻¹, 3.0 km/s, 21 ps, 2.9%; branch 3 at q = (1/11, 0, 0), ×6, 23 cm⁻¹, 4.1 km/s, 9.4 ps, 2.6%; branch 2 at q = (0, 1/11, 1/3), ×6, 20 cm⁻¹, 2.9 km/s, 17 ps, 2.3%; branch 2 at q = (1/11, 1/11, 1/3), ×12, 30 cm⁻¹, 3.4 km/s, 6.9 ps, 2.0%; branch 3 at q = (0, 0, 1/3), ×2, 29 cm⁻¹, 3.8 km/s, 15 ps, 1.5%; branch 1 at q = (1/11, 1/11, 1/3), ×12, 22 cm⁻¹, 2.4 km/s, 9.9 ps, 1.4%; branch 1 at q = (0, 1/11, 1/3), ×6, 17 cm⁻¹, 2.2 km/s, 17 ps, 1.3%. The modes nearest Γ also stand for the longer waves that the mesh misses, so their shares, and those of the lowest frequencies, depend on the mesh. The four-phonon rates are sampled at random, so the lifetime and share of a mode that is scattered mostly that way can be far off.", "It would be 34% higher without four-phonon scattering, the same with one isotope of each element, and 1% lower by relaxation times, which treat every collision as resisting the flow. Tunnelling between modes gives 19% of it, or 0.45 W/(m K), which is left out of the shares of the heat above. Our own correction for the longest sound waves, which phono3py's mesh samples poorly, gives 6% of the conductivity. In grains of 100 nm, whose walls scatter every phonon, it is 2.18 W/(m K), or 90% as much. Of the heat in those grains, tunnelling aside, half is carried below 58 cm⁻¹ and nine tenths below 286, and the lowest three branches carry 79%. With the bulk crystal's tunnelling, the conductivity within such a grain is 1.92 W/(m K) along a, 1.92 along b and 2.70 along c. Tunnelling isn't calculated again for the mean values without four-phonon scattering, with one isotope of each element and in grains, but is held at 0.45 W/(m K).", "By the fitted force constants, the lowest optical mode at Γ is 117 cm⁻¹, with 100% of its kinetic energy on F; and the lowest mode of the waves that double the cell, at q = (0, 1/2, 1), is 43 cm⁻¹, with 77% of its kinetic energy on In and 23% on F.", "At 600 K its phonons are strongly damped. Heat then also shifts their frequencies, which is left out, and can change the value by a third or more.", "A separate calculation of its harmonic spectrum, by frozen waves, found no imaginary mode at its own wavevectors."]}, "run_times": {"this_property": ["Drawing of randomly displaced supercells: 1 s on 4 vCPUs (AMD EPYC).", "r²SCAN single point, 110 runs: from 7 s (24 atoms, 12 k-points) to 21 s (40 atoms, 9 k-points) on 4 vCPUs (AMD EPYC), summing to 24 min.", "r²SCAN single point, 2 runs (40 atoms, 12 k-points): 8 to 11 s each on 16 vCPUs (AMD EPYC).", "r²SCAN DFPT permittivity and Born charges with their ground state (8 atoms, 108 k-points, further k-points of its own for the field's response): 12 s on 4 vCPUs (AMD EPYC).", "phono3py and FourPhonon, phonon Boltzmann transport with three-phonon scattering and randomly sampled four-phonon processes, after a fit of force constants to given forces (8 atoms, 1,089 three-phonon q-points): 3.4 min on 16 vCPUs (AMD EPYC).", "Together these used 2.6 vCPU-hours."]}}